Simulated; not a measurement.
{"formula": "Ba3Ti2S7", "space_group": "I4/mmm", "property": "orbital make-up of the electronic states", "method": {"name": "r²SCAN, with Löwdin's projections of the states", "program": "our DFT code", "known_error": "In our tests on 61 crystals, our DFT code and VASP agreed within 0.05 eV on a centre and 1 point on a share nine times in ten, but another choice of orbitals often changes a share by 10 to 60% of itself, and typically moves a centre by 0.1 eV, or by 0.3 for an early metal's d and 0.7 for a metal's p."}, "notes": ["Our DFT code projects the states on free atoms' orbitals, made orthogonal by Löwdin's method, and our own script averages over energy, so counts and shares are approximate.", "A shell's centre is the mean energy of the middle 80% of its filled states, over all its element's atoms, and its marks are the means around their 10% and 90% points. Its count includes its share of the bonds, so a formally empty shell has one too.", "Energies are from the valence-band top, and states are counted down to −17 eV. A shell may have gaps between its marks, so its centre is a mean and needn't be a level. Weight in a distant band can pull a mark far out, and the centre too.", "The shares of the highest filled and the lowest empty state are means over any states that are degenerate with them. Those within 0.3 eV can differ, since a flatter band nearby can outweigh that state.", "The rest of the states lies in shells that aren't named, such as most elements' outer s, or in no orbital, as between the atoms. Most metals' empty p shells aren't projected on, so their neighbours' counts and shares take in part of that weight.", "The empty d shell of Ba is projected on for the shares, and not for the counts.", "The d shell of Ba is wide enough to take in part of the neighbours' states, so its weight in the filled states can be too high.", "These states are calculated without spin–orbit coupling, which would split Ba 5p."], "caution": "The crystal's structure or ground state is in some doubt; see the notes after the results.", "values": {"filled_shells": {"Ba 5p": {"electrons_per_atom": 6.0, "centre_eV": -12.36, "lower_mark_eV": -13.2, "upper_mark_eV": -11.4}, "Ti 3d": {"electrons_per_atom": 2.6, "centre_eV": null, "lower_mark_eV": null, "upper_mark_eV": -1.4}, "S 3p": {"electrons_per_atom": 5.0, "centre_eV": -2.28, "lower_mark_eV": -4.1, "upper_mark_eV": -0.6}}, "shares_within_0.3_eV_of_the_valence_band_top_percent": {"S 3p": 92, "Ba 5d": 5, "Ti 3d": 1, "the rest": 2}, "shares_within_0.3_eV_of_the_conduction_band_bottom_percent": {"Ti 3d": 84, "S 3p": 10, "Ba 5d": 3, "the rest": 3}, "shares_of_the_highest_filled_state_percent": {"S 3p": 96, "Ba 5d": 3, "the rest": 1}, "shares_of_the_lowest_empty_state_percent": {"Ti 3d": 92, "Ba 5d": 4, "the rest": 3}}, "structure": {"cell": {"a": 4.796, "c": 25.34}, "sites": [["Ba", "2a", 0, 0, 0], ["Ba", "4e", 0, 0, 0.1812], ["Ti", "4e", 0, 0, 0.4015], ["S", "2b", 0, 0, 0.5], ["S", "4e", 0, 0, 0.3058], ["S", "8g", 0, 0.5, 0.0951]], "relaxed_in": "r²SCAN", "starting_structure": "a calculated one from the Alexandria database"}, "ground_state": {"method": "r²SCAN", "program": "our DFT code", "energy_above_hull_meV_per_atom": 38, "magnetic_order": "none"}, "notes_on_the_results": {"notes": ["Part of Ti 3d lies far down, among the s bands, which pull its lower mark down to −7.7 eV, and can pull its centre too, which comes out at −3.12 eV, so neither is given as a value.", "The highest energy at which Ba 5p holds most of the states is −12.22 eV, with no empty range between that and the next filled states.", "The remaining notes are on the crystal's structure and ground state.", "In r²SCAN, a gap as narrow as this crystal's is often half the real one, or less."]}, "run_times": {"this_property": ["Our DFT code, r²SCAN single point with density of states, 2 runs (12 atoms, 6×6×6 k-mesh, 12×12×12 k-mesh for the density of states): 18 to 25 s each on 16 vCPUs (AMD EPYC).", "Of these, the runs added for the analysis of the shells (methods run: r²SCAN) used 4.8 vCPU-minutes.", "Of these, the runs added for the analysis of the band edges (methods run: r²SCAN) used 6.7 vCPU-minutes.", "A calculation may also rest on runs that weren't added for it."]}}